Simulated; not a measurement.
{"formula": "PdZnInGa", "space_group": "I4mm", "property": "Bader charges", "method": {"name": "r²SCAN, with Bader's analysis of the density", "program": "our DFT code", "known_error": "In our tests on over 100 crystals, our DFT code's and VASP's mean charges of an element differed by 0.01 e in the median, and by about 0.3 e at most, in perchlorates, where our DFT code's match a calculation with all the electrons."}, "notes": ["A Bader charge is not an oxidation state: in a salt it's usually smaller, and in an alloy it also counts how the atoms share the space.", "Our own script averages the atoms' charges, and gives any maximum of the density on a bond between two like atoms of a non-metal or metalloid to those atoms.", "Electrons between the atoms, as in an electride, count as an atom's unless the density has a maximum there."], "structure": {"cell": {"a": 3.086, "c": 15.169}, "sites": [["Pd", "2a", 0, 0, 0], ["Zn", "2a", 0, 0, 0.3995], ["In", "2a", 0, 0, 0.7712], ["Ga", "2a", 0, 0, 0.593]], "relaxed_in": "r²SCAN", "starting_structure": "a calculated one from the Alexandria database"}, "values": {"mean_charges_e": {"Pd": -0.62, "Zn": 0.21, "In": 0.06, "Ga": 0.35}, "mean_basin_volumes_Å3": {"Pd": 18.1, "Zn": 13.9, "In": 23.6, "Ga": 16.7}}, "ground_state": {"method": "r²SCAN", "program": "our DFT code", "energy_above_hull_meV_per_atom": 109, "magnetic_order": "none"}, "notes_on_the_results": {"notes": ["The remaining notes are on the crystal's structure and ground state.", "The crystal's relaxation began in space group Cm with 4 atoms in the primitive cell, and ended within 0.03 Å of the higher symmetry of space group I4mm."]}, "run_times": {"this_property": ["Our DFT code, r²SCAN single point with Bader charges (4 atoms, 3,150 k-points): 34 s on 16 vCPUs (Intel Xeon)."]}}